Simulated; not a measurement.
{"formula": "Tl6PaCl12", "space_group": "R-3", "property": "magnetic ground state among collinear orders", "method": {"name": "r²SCAN+rVV10", "program": "dft", "known_error": "On oxides and halides that come out as metals without a U in our tests, it told rightly whether a magnet has a net moment or is an antiferromagnet in 25 of 44, and gave moments to 32 of 38 that have no magnetic order. Its competing phases and elements may have used any of our builds. Put on one zero, their energies agreed within 0.13 meV per atom in nine of ten, but about one magnetic run in fifty ended in another state."}, "notes": ["The moments are spins alone, and a site's is that within a sphere whose radius is about 0.4 of its atom's shortest bond.", "A label such as Cl1 counts that element's sites, in the structure's order.", "The values with spin–orbit coupling rest on a further run, with no atom moved and the spins started along c. All the others leave it out.", "Few compounds of Pa have been made, so a missing competing phase is likelier than usual.", "Without a U, r²SCAN+rVV10 can turn an insulating oxide or halide with moments into a metal.", "r²SCAN+rVV10 can give a metal moments that are too large, or that the real one lacks, and can choose the wrong order."], "caution": "Some of these results are doubtful; see the notes after them.", "structure": {"cell": {"a": 13.207, "c": 12.171}, "sites": [["Tl", "18f", 0.0375, 0.2605, 0.6203], ["Pa", "3a", 0, 0, 0], ["Cl", "18f", 0.0333, 0.2066, 0.3791], ["Cl", "18f", 0.0676, 0.1826, 0.8816]], "relaxed_in": "r²SCAN+rVV10", "starting_structure": "a calculated one from the Alexandria database"}, "values": {"magnetic_order": "ferromagnetic", "kind_of_order_is_decided_in_this_method": false, "net_moment_μB_per_formula_unit": 1.0, "magnetisation_T": 0.019, "site_moments_μB": {"Tl": 0.04, "Cl1": 0.1}, "spin_polarisation_at_fermi_level_percent": -72, "whole_band_gap_of_the_insulating_spin_eV": 1.3, "with_spin_orbit": {"net_spin_moment_μB_per_formula_unit": 0.99}, "without_it_on_the_same_k_points": {"net_spin_moment_μB_per_formula_unit": 0.99}, "list_of_orders": [{"order": "parallel spins", "energy_meV_per_magnetic_atom": 0}, {"order": "no moments", "energy_meV_per_magnetic_atom": 2.8}]}, "ground_state": {"method": "r²SCAN+rVV10", "program": "dft", "energy_above_hull_meV_per_atom": 89}, "notes_on_the_results": {"notes": ["By their coarse meshes of k-points, the list's energies can be several meV off.", "The polarisation is averaged over about 0.1 eV, and is negative since it favours the minority spin.", "The magnetic order is undecided, since the lowest states are too close to rank with confidence. One of them has no moments, and the values are for another.", "No state is clearly lower than this one, of those found from four collinear starts. The list's distances and energies, per magnetic atom, are from rougher runs with fewer k-points, on the structure relaxed from parallel spins. With the full k-points, and relaxed only where that promised a gain, the best other state lies 3.2 meV per magnetic atom higher. One rougher run, whose opposed spins are slight within the atomic spheres, ended 1.6 meV per magnetic atom above parallel spins, and isn't counted among the other states. The atoms that count as magnetic here are half of the Cl.", "The ground state's Fermi level lies less than 0.1 eV below a gap of about 1.1 eV, with 1 hole between them for every 19 atoms. It is a half-metal, with its gap in the majority spin. The polarisation's average reaches an edge of that gap, so the polarisation isn't a half-metal's 100% in the other spin, and the crystal may only be near one."]}}